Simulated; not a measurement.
{"formula": "C15H9NO4", "space_group": "P-1", "property": "orbital make-up of the electronic states", "method": {"name": "r²SCAN+rVV10, with Löwdin's projections of the states", "program": "our DFT code", "known_error": "In our tests on 61 crystals, our DFT code and VASP agreed within 0.05 eV on a centre and 1 point on a share nine times in ten, but another choice of orbitals often changes a share by 10 to 60% of itself, and typically moves a centre by 0.1 eV, or by 0.3 for an early metal's d and 0.7 for a metal's p."}, "notes": ["Our DFT code projects the states on free atoms' orbitals, made orthogonal by Löwdin's method, and our own script averages over energy, so counts and shares are approximate.", "A shell's centre is the mean energy of the middle 80% of its filled states, over all its element's atoms, and its marks are the means around their 10% and 90% points. Its count includes its share of the bonds, so a formally empty shell has one too.", "Energies are from the valence-band top, and states are counted down to −12 eV. A shell may have gaps between its marks, so its centre is a mean and needn't be a level. Weight in a distant band can pull a mark far out, and the centre too.", "The shares of the highest filled and the lowest empty state are means over any states that are degenerate with them. Those within 0.3 eV can differ, since a flatter band nearby can outweigh that state.", "The rest of the states lies in shells that aren't named, such as most elements' outer s, or in no orbital, as between the atoms."], "caution": "Some of these results are doubtful; see the notes after them.", "structure": {"cell": {"a": 6.427, "b": 7.262, "c": 12.426, "alpha": 101.72, "beta": 91.34, "gamma": 99.6}, "sites": [["C", "2i", 0.0078, 0.3282, 0.3309], ["C", "2i", 0.0371, 0.6175, 0.8544], ["C", "2i", 0.0514, 0.8303, 0.3485], ["C", "2i", 0.0535, 0.1331, 0.8604], ["C", "2i", 0.0914, 0.3873, 0.2372], ["C", "2i", 0.1173, 0.2715, 0.5158], ["C", "2i", 0.157, 0.9123, 0.182], ["C", "2i", 0.154, 0.3304, 0.4211], ["C", "2i", 0.1593, 0.2141, 0.6911], ["C", "2i", 0.2145, 0.8942, 0.2876], ["C", "2i", 0.2124, 0.7315, 0.6686], ["C", "2i", 0.2142, 0.1972, 0.7975], ["C", "2i", 0.2527, 0.6819, 0.8518], ["C", "2i", 0.281, 0.2796, 0.6045], ["C", "2i", 0.3418, 0.7376, 0.7599], ["H", "2i", 0.028, 0.4278, 0.0739], ["H", "2i", 0.0914, 0.1193, 0.9434], ["H", "2i", 0.2596, 0.4395, 0.2377], ["H", "2i", 0.2788, 0.9632, 0.131], ["H", "2i", 0.2813, 0.7708, 0.596], ["H", "2i", 0.319, 0.3885, 0.4138], ["H", "2i", 0.377, 0.924, 0.3203], ["H", "2i", 0.377, 0.2358, 0.8307], ["H", "2i", 0.5109, 0.7829, 0.7606], ["O", "2i", 0.0786, 0.8008, 0.4536], ["O", "2i", 0.3201, 0.6077, 0.0196], ["O", "2i", 0.4284, 0.2195, 0.0475], ["O", "2i", 0.4718, 0.3314, 0.6015], ["N", "2i", 0.3905, 0.69, 0.9476]], "relaxed_in": "r²SCAN+rVV10", "starting_structure": "a measured one from the Crystallography Open Database"}, "values": {"filled_shells": {"C 2p": {"electrons_per_atom": 2.7, "centre_eV": -5.02, "lower_mark_eV": -9.7, "upper_mark_eV": -1.1}, "H 1s": {"electrons_per_atom": 0.7, "centre_eV": -5.94, "lower_mark_eV": -10.0, "upper_mark_eV": -3.3}, "O 2p": {"electrons_per_atom": 4.4, "centre_eV": -4.13, "lower_mark_eV": -8.6, "upper_mark_eV": -1.0}, "N 2p": {"electrons_per_atom": 1.9, "centre_eV": -8.21, "lower_mark_eV": -9.0, "upper_mark_eV": -6.7}}, "shares_within_0.3_eV_of_the_valence_band_top_percent": {"C 2p": 71, "O 2p": 28, "the rest": 1}, "shares_within_0.3_eV_of_the_conduction_band_bottom_percent": {"C 2p": 52, "O 2p": 32, "N 2p": 13, "the rest": 2}, "shares_of_the_highest_filled_state_percent": {"C 2p": 72, "O 2p": 27, "the rest": 1}, "shares_of_the_lowest_empty_state_percent": {"C 2p": 49, "O 2p": 33, "N 2p": 15, "the rest": 3}}, "ground_state": {"method": "r²SCAN+rVV10", "program": "our DFT code", "energy_above_hull_meV_per_atom": 369, "magnetic_order": "none"}, "notes_on_the_results": {"notes": ["What a shell has below the lowest energy that is counted, as in the 2s bands of N, O and F, is left out, so its count can be short. That limit may run through a band here, so the marks and centres of H 1s may depend on it.", "The remaining notes are on the crystal's structure and ground state.", "Its volume ends 8% smaller than in the measured structure from which it began. The calculation leaves out thermal and zero-point expansion.", "In our tests on crystals of molecules, so narrow a gap in r²SCAN+rVV10 was typically 25 to 40% narrower than HSE06's, which may itself be too narrow."]}, "run_times": {"this_property": ["Our DFT code, r²SCAN+rVV10 single point with density of states (58 atoms, 48 k-points, 360-point k-mesh for the density of states): 2.2 min on 16 vCPUs (AMD EPYC)."]}}